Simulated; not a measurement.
{"formula": "Ca2MgAs2", "space_group": "Cmc2_1", "property": "orbital make-up of the electronic states", "method": {"name": "r²SCAN+rVV10, with Löwdin's projections of the states", "program": "our DFT code", "known_error": "In our tests on 61 crystals, our DFT code and VASP agreed within 0.05 eV on a centre and 1 point on a share nine times in ten, but another choice of orbitals often changes a share by 10 to 60% of itself, and typically moves a centre by 0.1 eV, or by 0.3 for an early metal's d and 0.7 for a metal's p."}, "notes": ["Our DFT code projects the states on free atoms' orbitals, made orthogonal by Löwdin's method, and our own script averages over energy, so counts and shares are approximate.", "A shell's centre is the mean energy of the middle 80% of its filled states, over all its element's atoms, and its marks are the means around their 10% and 90% points. Its count includes its share of the bonds, so a formally empty shell has one too.", "Energies are from the valence-band top, and states are counted down to −17 eV. A shell may have gaps between its marks, so its centre is a mean and needn't be a level. Weight in a distant band can pull a mark far out, and the centre too.", "The shares of the highest filled and the lowest empty state are means over any states that are degenerate with them. Those within 0.3 eV can differ, since a flatter band nearby can outweigh that state.", "The rest of the states lies in shells that aren't named, such as most elements' outer s, or in no orbital, as between the atoms. Most metals' empty p shells aren't projected on, so their neighbours' counts and shares take in part of that weight.", "The empty d shell of Ca is projected on for the shares, and not for the counts.", "The d shell of Ca is wide enough to take in part of the neighbours' states, so its weight in the filled states can be too high.", "The remaining notes are on the crystal's structure and ground state.", "The gap in r²SCAN+rVV10 is typically 20 to 30% too narrow, by our tests."], "structure": {"cell": {"a": 4.284, "b": 16.198, "c": 7.205}, "sites": [["Ca", "4a", 0, 0.0345, 0], ["Ca", "4a", 0, 0.2013, 0.3364], ["Mg", "4a", 0, 0.4022, 0.157], ["As", "4a", 0, 0.1767, 0.7513], ["As", "4a", 0, 0.4383, 0.7918]], "relaxed_in": "r²SCAN+rVV10", "starting_structure": "a calculated one, made by putting other elements into a structure from the Materials Project or the Crystallography Open Database and relaxing it with the learned potential PET-OMat"}, "values": {"filled_shells": {"As 4s": {"electrons_per_atom": 1.8, "centre_eV": -9.73, "lower_mark_eV": -10.1, "upper_mark_eV": -8.5}, "As 4p": {"electrons_per_atom": 5.0, "centre_eV": -1.56, "lower_mark_eV": -3.1, "upper_mark_eV": -0.6}}, "shares_within_0.3_eV_of_the_valence_band_top_percent": {"As 4p": 85, "Ca 3d": 12, "the rest": 3}, "shares_within_0.3_eV_of_the_conduction_band_bottom_percent": {"Ca 3d": 78, "As 4p": 3, "the rest": 19}, "shares_of_the_highest_filled_state_percent": {"As 4p": 87, "Ca 3d": 10, "the rest": 3}, "shares_of_the_lowest_empty_state_percent": {"Ca 3d": 79, "As 4p": 1, "the rest": 20}}, "ground_state": {"method": "r²SCAN+rVV10", "program": "our DFT code", "energy_above_hull_meV_per_atom": 0, "magnetic_order": "none"}, "run_times": {"this_property": ["Our DFT code, r²SCAN+rVV10 single point with density of states, 2 runs (10 atoms, 144 k-points, 1,568-point k-mesh for the density of states): 52 to 56 s each on 16 vCPUs (AMD EPYC).", "Of these, the runs added for the analysis of the shells (methods run: r²SCAN+rVV10) used 14 vCPU-minutes.", "Of these, the runs added for the analysis of the band edges (methods run: r²SCAN+rVV10) used 15 vCPU-minutes.", "A calculation may also rest on runs that weren't added for it."]}}